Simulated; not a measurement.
{"film": "amorphous In–Zn oxide (In:Zn = 1:1)", "defect": "one added H", "method": "Plane-wave PAW DFT in VASP 6.6.1, with the potentials In_d, Ga_d_GW, Zn, O and H, at 450 eV, in a periodic amorphous cell of about 72 metal atoms, made self-consistent at the one k-point (¼, ¼, ¼). Each run begins with a rough one in PBEsol, which in a charged cell gives a BRMIX warning, as it starts from neutral atoms. Every run is a single point at a structure that r²SCAN relaxed in our DFT code, in a cell that a learned potential had quenched. A defect's structure is a minimum from a search about one site. It needn't be the lowest there, nor its charge the stable one. The cell has one defect for about 100 O, and a uniform background cancels any charge. Its O are matched to the perfect film's by the least movement, which also names any vacant site, and a distance from the defect is from the nearest of that site and its H. r²SCAN and LAK are meta-GGAs, and HSE06 is a screened hybrid. A quadrupole coupling, as NMR sees it, is C_Q = eQV_zz/h, where V_zz is the largest principal value in size of the electric field gradient at the nucleus, with the atoms at rest and no spin. η is that tensor's asymmetry, from 0 to 1, and near 1 the sign of C_Q means little. Q is 2.85783 for ²H, −25.58 for ¹⁷O, 772 for ¹¹⁵In, 107 for ⁷¹Ga and 122 for ⁶⁷Zn, in mb (Pyykkö, Mol. Phys. 116, 1328, 2018), the last good to 8%. The cores are frozen, so their polarisation is left out. The atoms described are any H, any hydroxyl's O, the nearest metal to any H on metal and, where electrons are trapped, the nearby metal or pair of metals whose spheres gain most s electrons in r²SCAN. Beside an H, those must also match the metals that hold the electrons in our DFT code. If that leaves no O or no metal, the most changed one is added, which is that within 4 Å whose 1s level the defect moves most, up or down. In, Ga and Zn count as bonded to O within 2.65, 2.35 and 2.5 Å, and to H within 2.45, 2.2 and 2.25, and H to O within 1.3.", "film's_making": "The film is modelled by 7 cubic, periodic and stoichiometric cells of 162 atoms, with no surface and no hydrogen of their own. A learned potential cooled each from a melt, at 10 K/ps from 1,900 to 700 K, at no pressure. 5 more of this film's cells were dropped for beginning to crystallise. r²SCAN relaxed the cells to zero pressure, though a cube keeps a shear stress of about 1 GPa, and aged them: it put a vacancy (neutral, and +2) or a proton at each O, or a hydride beside each metal atom, relaxed, undid that and relaxed again, and kept any form that was over 0.04 eV lower with no O–O or metal–metal bond. A wider search can still find lower ones. A sputtered or ALD film isn't made so, and its structure may differ.", "known_errors": "Against PySCF's r²SCAN with all electrons in 11 small molecules, the gradients at In, Ga and Zn were on average 10 to 12% too small with the usual potentials, and 2 to 4% with semicore ones, which free the next s and p shells. With either they were about 4% too small at O, and 3% too large at H. In four cells of amorphous InGaZnO₄, semicore potentials raised In's by 10%, Ga's by 9% and Zn's by 4%. No value here is corrected for that. In five defects' cells with the usual potentials, a cutoff of 600 eV or four k-points moved an element's in r²SCAN by under 1% on average. No larger cell was tried, and no second code has repeated a film.", "lab_check": "Against seven measured couplings of Zn, Ga and O in crystalline oxides and hydroxides, r²SCAN's median miss was 20%, which misses our bar of 15%, LAK's 20% and HSE06's 18%. r²SCAN's were 20 to 26% too small at three Ga, 43% at the one Zn, and up to 17% too large at three O. With semicore potentials, which we tried afterwards, its median miss was 18%. We found none at In or H, or in a film.", "series": "Quadrupole couplings: added H atoms in amorphous In–Zn oxide (In:Zn = 1:1)", "cell": {"name": "cell 6, site 116", "atoms_with_no_defect": "In36 Zn36 O90", "side_Å": 12.78, "film's_density_g/cm³": 6.32}, "charge": "−1", "hydrogen_is": "H on metal", "atoms_within_4_Å_of_the_defect_or_described_below,_by_their_numbers_in_this_cell,_xyz_in_Å": "H 162: 0.00 0.00 0.00; In 10: 1.29 1.29 0.07; In 14: -0.41 -1.79 0.27; O 147: -2.28 -0.43 -0.47; O 118: 1.46 0.36 -2.09; O 72: 0.02 1.88 1.80; O 87: 2.52 -0.14 1.14; O 151: -0.22 -1.60 2.37; Zn 58: -0.57 0.27 2.82; O 77: -0.51 -2.30 -1.78; O 116: 1.60 -2.51 -0.10; Zn 64: 1.37 -1.62 -2.11; Zn 57: -2.35 0.76 -1.98; O 137: 0.73 3.22 -0.48; Zn 44: 1.78 -1.44 2.53; O 114: -0.98 1.90 -2.83; Zn 36: -2.32 -1.86 -1.96; Zn 48: 3.29 -1.49 -0.03; In 18: -3.51 -0.04 1.20; Zn 43: 0.45 0.74 -3.73; O 76: -2.47 0.77 2.90; Zn 62: -0.66 3.66 1.17; O 91: -1.64 -3.50 0.74", "about_this_form": ["This form came from a search for H on metal, which usually isn't the lowest at this charge: in r²SCAN a hydroxyl beside a metal–metal bond is often lower."], "nuclei": [{"nucleus": "²H of atom 162", "is": "an H on metal", "neighbours_(and_how_many_O_each_metal_has)": "In at 1.83 Å (5 O), In at 1.85 Å (5 O); nearest O at 2.37 and 2.57 Å", "C_Q_MHz": {"r²SCAN": 0.08, "LAK": 0.083, "HSE06": 0.082}, "η": {"r²SCAN": 0.07, "LAK": 0.07, "HSE06": 0.07}}, {"nucleus": "¹⁷O of atom 147", "is": "the most changed O within 4 Å", "neighbours_(and_how_many_O_each_metal_has)": "Zn at 1.92 Å (4 O), Zn at 2.07 Å (4 O), In at 2.11 Å (5 O), In at 2.43 Å (5 O)", "from_the_defect_Å": 2.37, "in_the_perfect_film": "Zn at 1.97 Å (4 O), In at 2.16 Å (5 O), Zn at 2.22 Å (4 O), In at 2.27 Å (5 O)", "moved_from_there_Å": 0.33, "in_the_perfect_film_in_r²SCAN": {"C_Q_MHz": 3.88, "η": 0.76}, "C_Q_MHz": {"r²SCAN": 5.02, "LAK": 4.83, "HSE06": 5.16}, "η": {"r²SCAN": 0.7, "LAK": 0.69, "HSE06": 0.7}}, {"nucleus": "¹¹⁵In of atom 10", "is": "the nearest metal to an H on metal", "neighbours": "O at 2.08, 2.17, 2.22, 2.34 and 2.36 Å; H at 1.83 Å; nearest metal Zn at 2.91 Å", "from_the_defect_Å": 1.83, "in_the_perfect_film": "O at 2.06, 2.13, 2.14, 2.23 and 2.26 Å; nearest metal Zn at 2.86 Å", "moved_from_there_Å": 0.15, "in_the_perfect_film_in_r²SCAN": {"C_Q_MHz": 333, "η": 0.58}, "C_Q_MHz": {"r²SCAN": -210, "LAK": -210, "HSE06": -219}, "η": {"r²SCAN": 0.81, "LAK": 0.8, "HSE06": 0.81}}], "other_atoms_within_4_Å": {"columns": "the atom (and its neighbours), its distance from the defect in Å, C_Q in MHz in the perfect film in r²SCAN, the same here in r²SCAN, LAK and HSE06, and η here in r²SCAN", "rows": ["In 14 (5 O and 1 H, was 5 O) 1.85 -301 202 202 211 0.59", "O 118 (InZn3) 2.57 3.17 2.86 2.70 2.97 0.74", "O 72 (In2Zn2) 2.60 -2.24 1.58 1.39 1.69 0.19", "O 87 (InZn3) 2.77 -2.11 2.27 2.21 2.29 0.68", "O 151 (In2Zn2, was InZn2) 2.86 -2.08 -1.26 -1.20 -1.31 0.58", "Zn 58 (4 O) 2.89 20.7 24.6 25.2 24.9 0.27", "O 77 (InZn3) 2.95 1.36 1.29 1.17 1.36 0.88", "O 116 (In2Zn2) 2.98 3.71 3.50 3.33 3.63 0.32", "Zn 64 (5 O) 3.00 24.5 25.3 26.0 25.5 0.51", "Zn 57 (4 O) 3.16 21.6 -24.2 24.6 -25.4 0.99", "O 137 (In2Zn2) 3.34 3.19 3.48 3.19 3.71 0.74", "Zn 44 (4 O) 3.41 25.1 23.4 24.1 23.8 0.50", "O 114 (InZn3) 3.55 2.81 2.91 2.72 2.99 0.70", "Zn 36 (4 O) 3.56 34.7 23.4 23.8 23.8 0.55", "Zn 48 (4 O) 3.62 19.1 19.4 19.8 19.6 0.20", "In 18 (5 O) 3.71 -130 132 130 139 0.85", "Zn 43 (4 O) 3.83 24.9 26.7 27.4 27.0 0.42", "O 76 (In3Zn) 3.89 2.59 2.66 2.62 2.70 0.77", "Zn 62 (5 O) 3.90 -16.6 -20.8 -21.3 -21.5 0.54", "O 91 (In3Zn) 3.93 1.31 1.35 1.21 1.52 0.25"]}, "run_times": ["r²SCAN ground state, with core levels and field gradients, in VASP, 2 runs (162 to 163 atoms): 500 to 517 s each on 16 vCPUs (Intel Xeon).", "LAK ground state, with core levels and field gradients, in VASP (163 atoms): 410 s on 16 vCPUs (AMD EPYC).", "HSE06 ground state, with core levels and field gradients, in VASP (163 atoms): 1,830 s on 16 vCPUs (Intel Xeon)."]}